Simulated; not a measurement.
{"material": "amorphous Ta₃₉Nb₃₁Hf₁₈Ge₁₂ oxide", "family": "optical oxide films and glasses", "design": {"base": "Ta", "second": "Ge", "second_percent": 12, "third": "Nb", "third_percent": 31, "fourth": "Hf", "fourth_percent": 18}, "nominal_atomic_percent": {"Ge": 3.58, "Hf": 5.37, "Nb": 9.25, "O": 70.15, "Ta": 11.64}, "method": "One cell of this glass, which learned potentials quenched from the melt and DFT then relaxed. One cell's values scatter about the glass's. Springs kept the hot anions from pairing. So fast a quench leaves more disorder than a real glass has, and the composition may really crystallise or unmix. VASP then calculated the cells in r²SCAN+rVV10 at one k-point, without spin. A cell counts as relaxed if no force is over 0.15 eV/Å. A learned potential proposes how the ions follow a strain or a field, and directions in which it slides are pinned. That can leave one cell's modulus a fifth too high. The moduli are Voigt's averages, an upper bound. Neighbours are counted within 1.32 times the cation's usual distance to its three nearest anions, and their means are over the cations. The mean bond length averages each kind of bond's median. The formation energy is from the elements' crystals and molecules, whose runs had their own cutoff and k-meshes, with no correction. The electrons' responses are plain r²SCAN's. The spectrum is of independent electrons on a finer mesh, with the empty bands raised by HSE06's shift. Tauc's line is fitted where α is 30,000 to 200,000 per cm, and no gap is given where it ends well below the cells' lowest transitions. The index is at 633 nm, from ε∞ in a finite field, with that spectrum's dispersion.", "check_against_measurements": {"summary": "Against measurements on dense films and bulk glasses of oxides and oxynitrides, this method's mean error, and its root-mean-square error in a change, were: density 1% low and 5% (45 cases); Young's modulus 18% low and 21% (29 cases); index 1% high and 3% (34 cases); dielectric constant κ 3% low and 37% (76 cases); Tauc gap 13% low and 23% (31 cases, and 1 with no value). Over amorphous materials of all sorts, they were 1% high and 2% for 50 bond lengths, and 1% high and 13% for 53 coordination numbers. No formation energy or thermal conductivity was compared.", "properties": {"density": {"bar": "met", "least_change_taken_as_resolved": "12%"}, "Young's modulus": {"bar": "missed, with an error in a change of 21% (23% among films), against a bar of 11% and 64% for predicting no change", "least_change_taken_as_resolved": "26%"}, "refractive index": {"bar": "missed, with an error in a change of 4.1% among films, against a bar of 3.5% and 19% for predicting no change", "least_change_taken_as_resolved": "7%"}, "dielectric constant κ": {"bar": "missed, with an error in a change of 37% (45% among films), against a bar of 15% and 90% for predicting no change", "least_change_taken_as_resolved": "57%"}, "Tauc gap": {"bar": "missed, with an error in a change of 23%, against a bar of 9% and 39% for predicting no change", "least_change_taken_as_resolved": "26%"}, "mean bond length": {"bar": "missed, with an error in a change of 2.7% among films, against a bar of 2% and 22% for predicting no change", "least_change_taken_as_resolved": "4%"}, "mean coordination number": {"bar": "missed, with an error in a change of 13% (15% among films), against a bar of 10% and 69% for predicting no change", "least_change_taken_as_resolved": "17%"}}}, "atoms_in_the_cell": {"Ge": 3, "Hf": 5, "Nb": 10, "O": 71, "Ta": 12}, "density_g_per_cm3": 6.003, "mean_coordination": 5.533, "mean_bond_length_angstrom": 1.966, "formation_energy_ev_per_atom": -2.924, "failures": ["It gave no elastic constants. They came out unstable, which this method's noise can cause."], "structure_from_the_learned_potential": {"cubic_cell_side_angstrom": 11.484, "positions_angstrom": {"Ge": [[0.322, 7.181, 4.742], [9.752, 0.685, 4.151], [1.14, 5.712, 0.31]], "Hf": [[1.762, 8.781, 10.803], [6.223, 3.215, 2.282], [8.34, 10.945, 7.061], [10.662, 2.278, 7.156], [11.158, 3.891, 3.978]], "Nb": [[9.387, 4.838, 1.561], [2.62, 5.771, 8.618], [3.832, 5.448, 2.7], [0.583, 11.439, 8.913], [2.339, 8.679, 2.77], [9.863, 7.728, 0.06], [5.502, 9.063, 7.219], [2.505, 2.554, 1.896], [5.233, 7.092, 10.2], [8.24, 4.51, 9.473]], "O": [[8.983, 5.222, 11.006], [1.545, 7.938, 1.29], [1.888, 6.568, 10.443], [10.751, 3.69, 1.965], [4.704, 1.711, 9.341], [10.559, 8.126, 3.909], [4.295, 10.393, 8.171], [11.113, 7.022, 6.325], [5.73, 3.135, 0.239], [1.801, 8.061, 4.522], [11.276, 4.066, 6.188], [6.02, 7.99, 0.183], [0.906, 1.736, 0.526], [6.292, 10.014, 1.753], [5.501, 10.955, 10.855], [3.818, 7.333, 8.819], [1.319, 9.767, 9.001], [3.165, 2.761, 11.456], [10.448, 2.097, 4.982], [8.49, 8.316, 10.423], [4.504, 5.368, 10.493], [3.572, 5.144, 4.566], [8.838, 5.288, 6.144], [0.568, 5.648, 3.996], [9.009, 9.306, 7.917], [3.74, 8.094, 11.221], [4.444, 8.016, 6.087], [2.217, 0.83, 9.553], [1.232, 10.191, 2.933], [6.486, 3.792, 9.218], [6.008, 5.78, 5.661], [0.204, 2.24, 8.974], [2.331, 5.044, 1.474], [0.608, 5.454, 8.447], [6.955, 3.852, 4.048], [5.528, 5.241, 2.136], [6.927, 6.241, 9.473], [6.104, 8.627, 9.078], [8.335, 10.025, 3.166], [2.356, 6.374, 6.868], [3.171, 10.382, 11.017], [9.907, 9.036, 1.329], [0.259, 0.438, 7.184], [9.235, 6.35, 8.521], [10.733, 0.433, 2.692], [8.012, 3.656, 1.487], [6.068, 1.2, 2.167], [8.581, 2.651, 10.176], [3.751, 9.735, 2.102], [9.623, 3.897, 8.199], [3.778, 7.247, 2.826], [2.559, 0.745, 2.167], [6.995, 7.867, 6.964], [10.366, 11.48, 9.795], [2.722, 3.829, 9.262], [4.256, 5.015, 7.642], [4.083, 3.212, 2.625], [7.782, 7.241, 4.045], [7.469, 11.403, 8.991], [8.261, 1.138, 3.399], [11.04, 6.181, 0.889], [1.351, 2.984, 3.288], [9.074, 1.274, 7.668], [0.623, 4.211, 11.002], [0.689, 10.396, 0.213], [9.336, 5.003, 3.544], [8.759, 6.832, 1.648], [8.285, 0.3, 0.361], [11.302, 8.117, 10.513], [6.482, 10.444, 6.445], [9.476, 11.044, 5.437]], "Ta": [[7.671, 5.447, 4.768], [4.093, 11.447, 9.67], [0.773, 0.041, 1.644], [8.656, 0.801, 10.037], [4.87, 9.549, 0.553], [8.0, 7.841, 8.613], [4.853, 3.446, 10.201], [10.614, 5.505, 7.334], [1.489, 2.735, 10.324], [4.189, 6.061, 6.097], [8.969, 8.289, 2.992], [7.447, 11.459, 2.041]]}}, "structure_relaxed_by_dft": {"cubic_cell_side_angstrom": 11.393, "positions_angstrom": {"Ge": [[0.311, 7.231, 4.758], [9.483, 0.835, 4.014], [1.286, 5.838, 0.425]], "Hf": [[1.713, 8.788, 10.635], [6.339, 3.007, 2.352], [8.035, 10.957, 7.016], [10.528, 2.293, 7.052], [11.123, 3.933, 3.955]], "Nb": [[9.375, 4.822, 1.526], [2.619, 5.608, 8.591], [3.949, 5.273, 2.79], [0.547, 11.362, 8.763], [2.402, 8.522, 2.77], [9.761, 7.626, 0.047], [5.285, 8.876, 7.24], [2.548, 2.49, 1.92], [5.249, 7.001, 10.048], [8.207, 4.507, 9.424]], "O": [[9.019, 5.327, 10.915], [1.73, 7.717, 1.189], [1.977, 6.568, 10.308], [10.71, 3.646, 1.962], [4.69, 1.645, 9.31], [10.402, 8.119, 3.943], [4.13, 10.225, 8.234], [11.111, 7.075, 6.38], [5.656, 3.18, 0.315], [1.798, 8.121, 4.544], [11.245, 4.063, 6.152], [5.697, 7.638, 0.36], [0.834, 1.711, 0.532], [6.452, 9.664, 1.561], [5.455, 10.803, 10.811], [4.073, 7.176, 8.44], [1.322, 9.689, 8.837], [3.12, 2.66, 11.391], [10.226, 2.211, 4.882], [8.393, 8.288, 10.352], [4.374, 5.317, 10.295], [3.564, 4.986, 4.629], [8.86, 5.384, 6.062], [0.592, 5.719, 3.979], [8.858, 9.327, 7.733], [3.768, 8.31, 10.64], [4.363, 7.912, 5.936], [2.138, 0.835, 9.483], [1.152, 9.92, 2.695], [6.46, 3.746, 9.183], [6.005, 5.65, 5.663], [0.1, 2.229, 8.932], [2.488, 4.989, 1.484], [0.628, 5.319, 8.46], [7.041, 3.698, 4.121], [5.692, 5.088, 2.356], [6.92, 6.174, 9.377], [6.132, 8.609, 9.094], [8.298, 10.099, 3.167], [2.329, 6.22, 6.851], [3.059, 10.463, 11.198], [9.801, 8.976, 1.309], [0.221, 0.505, 7.041], [9.24, 6.378, 8.485], [10.616, 0.439, 2.708], [7.984, 3.653, 1.425], [5.902, 1.01, 1.959], [8.585, 2.73, 10.172], [3.833, 9.605, 2.224], [9.503, 3.91, 8.081], [3.784, 7.082, 2.883], [2.427, 0.683, 2.224], [6.83, 7.717, 6.969], [10.243, 11.322, 9.614], [2.695, 3.692, 9.198], [4.207, 4.76, 7.598], [4.157, 3.063, 2.658], [7.655, 7.214, 3.982], [7.271, 0.009, 8.932], [8.076, 1.321, 3.09], [11.029, 6.183, 0.982], [1.421, 3.048, 3.29], [8.938, 1.331, 7.71], [0.749, 4.286, 11.023], [0.553, 10.325, 0.084], [9.313, 5.005, 3.502], [8.687, 6.792, 1.652], [8.277, 0.303, 0.245], [11.22, 8.0, 10.415], [6.228, 10.294, 6.455], [9.091, 11.235, 5.375]], "Ta": [[7.641, 5.404, 4.71], [3.991, 11.341, 9.696], [0.681, 0.0, 1.582], [8.6, 0.879, 9.834], [4.802, 9.413, 0.57], [7.957, 7.845, 8.514], [4.816, 3.39, 10.139], [10.571, 5.512, 7.306], [1.384, 2.729, 10.294], [4.191, 5.937, 6.141], [8.843, 8.296, 2.963], [7.368, 11.288, 1.848]]}}, "run_times": ["melt and quench on the learned potential PET-MAD-S 1.6 (with VASP's single points, to correct its pressure), 6 runs (97 to 101 atoms): 11,415 to 12,175 s each on 4 vCPUs (AMD EPYC).", "r²SCAN+rVV10 relaxation in VASP, 6 runs (97 to 101 atoms): 1,094 to 3,963 s each on 16 vCPUs (AMD EPYC, Intel Xeon).", "r²SCAN response to a field in VASP, 4 runs (97 to 101 atoms): 2,271 to 6,665 s each on 16 vCPUs (AMD EPYC).", "r²SCAN+rVV10 force constants in VASP, 4 runs (97 to 101 atoms): 995 to 1,777 s each on 16 vCPUs (AMD EPYC).", "r²SCAN+rVV10 elastic constants in VASP, 3 runs (97 to 101 atoms): 1,827 to 2,662 s each on 16 vCPUs (AMD EPYC, Intel Xeon).", "HSE06 levels in VASP, 4 runs (97 to 101 atoms): 282 to 390 s each on 16 vCPUs (AMD EPYC, Intel Xeon).", "r²SCAN optical spectrum in VASP, 4 runs (97 to 101 atoms): 1,076 to 1,115 s each on 16 vCPUs (AMD EPYC).", "r²SCAN+rVV10 elastic constants in VASP, with no result, 3 runs: 2,156 to 2,669 s each on 16 vCPUs (AMD EPYC)."]}